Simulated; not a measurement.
{"formula": "Cs3Sb2Cl9", "space_group": "P-3m1", "property": "Bader charges", "method": {"name": "r²SCAN+rVV10, with Bader's analysis of the density", "program": "our DFT code", "known_error": "In our tests on over 100 crystals, our DFT code's and VASP's mean charges of an element differed by 0.01 e in the median, and by about 0.3 e at most, in perchlorates, where our DFT code's match a calculation with all the electrons."}, "notes": ["Sites are numbered by element in the order of the structure's list, and are given only where an element's atoms differ by 0.05 e or more.", "A Bader charge is not an oxidation state: in a salt it's usually smaller, and in an alloy it also counts how the atoms share the space.", "Our own script averages the atoms' charges, and gives any maximum of the density on a bond between two like atoms of a non-metal or metalloid to those atoms.", "The values leave out spin–orbit coupling.", "The remaining notes are on the crystal's structure and ground state.", "The gap of a halide in r²SCAN+rVV10 is typically 25 to 35% too narrow, by our tests.", "With spin–orbit coupling a gap in r²SCAN+rVV10 is usually too narrow, so it needn't be nearer the real one than the gap without."], "values": {"mean_charges_e": {"Cs": 0.89, "Sb": 1.67, "Cl": -0.67}, "charges_of_unlike_sites_e": {"Cl1": -0.71, "Cl2": -0.65}, "mean_basin_volumes_Å3": {"Cs": 38.5, "Sb": 18.1, "Cl": 33.0}}, "structure": {"cell": {"a": 7.497, "c": 9.232}, "sites": [["Cs", "1a", 0, 0, 0], ["Cs", "2d", "1/3", "2/3", 0.3311], ["Sb", "2d", "1/3", "2/3", 0.8094], ["Cl", "3e", 0.5, 0, 0], ["Cl", "6i", 0.1714, 0.8286, 0.6611]], "relaxed_in": "r²SCAN+rVV10", "starting_structure": "a measured one from the Crystallography Open Database"}, "ground_state": {"method": "r²SCAN+rVV10", "program": "our DFT code", "energy_above_hull_meV_per_atom": 0, "magnetic_order": "none"}, "notes_on_the_results": {"notes": ["The remaining notes are on the crystal's structure and ground state.", "The crystal's relaxation began in space group P321 with 14 atoms in the primitive cell, and ended within 0.03 Å of the higher symmetry of space group P-3m1."]}, "run_times": {"this_property": ["Our DFT code, r²SCAN+rVV10 single point with Bader charges (14 atoms, 100 k-points): 31 s on 4 vCPUs (AMD EPYC)."]}}